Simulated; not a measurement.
{"material": "amorphous Y₆₂Zr₂₃La₁₅ oxide", "family": "amorphous high-κ oxides", "design": {"base": "Y", "second": "La", "second_percent": 15, "third": "Zr", "third_percent": 23, "fourth": null, "fourth_percent": 0, "nitrogen": 0}, "nominal_atomic_percent": {"La": 5.74, "O": 61.76, "Y": 23.71, "Zr": 8.8}, "method": "The learned potential PET-MAD-S 1.6 cooled 6 melts of about 102 atoms (starting temperature 3700 to 4400 K) at 90 to 290 K/ps, with its pressure corrected to DFT's, to 45% of their starting temperature, and then to 300 K in a few ps. r²SCAN+rVV10 then relaxed each glass's atoms and volume at 0 K. Springs kept the hot anions from pairing. So fast a quench leaves more disorder than a real glass has, and the composition may really crystallise or unmix. VASP then calculated the cells in r²SCAN+rVV10 at one k-point, without spin. A cell counts as relaxed if no force is over 0.15 eV/Å. A learned potential proposes how the ions follow a strain or a field, and directions in which it slides are pinned. That can leave one cell's modulus a fifth too high. The moduli are Voigt's averages, an upper bound. Neighbours are counted within 1.32 times the cation's usual distance to its three nearest anions, and their means are over the cations. The mean bond length averages each kind of bond's median. The formation energy is from the elements' crystals and molecules, whose runs had their own cutoff and k-meshes, with no correction. The electrons' responses are plain r²SCAN's. The spectrum is of independent electrons on a finer mesh, with the empty bands raised by HSE06's shift. Tauc's line is fitted where α is 30,000 to 200,000 per cm, and no gap is given where it ends well below the cells' lowest transitions. The index is at 633 nm, from ε∞ in a finite field, with that spectrum's dispersion.", "check_against_measurements": {"summary": "Against measurements on dense films and bulk glasses of oxides and oxynitrides, this method's mean error, and its root-mean-square error in a change, were: density 1% low and 5% (45 cases); Young's modulus 18% low and 21% (29 cases); index 1% high and 3% (34 cases); dielectric constant κ 3% low and 37% (76 cases); Tauc gap 13% low and 23% (31 cases, and 1 with no value). Over amorphous materials of all sorts, they were 1% high and 2% for 50 bond lengths, and 1% high and 13% for 53 coordination numbers. No formation energy or thermal conductivity was compared.", "properties": {"density": {"bar": "met", "least_change_taken_as_resolved": "12%"}, "Young's modulus": {"bar": "missed, with an error in a change of 21% (23% among films), against a bar of 11% and 64% for predicting no change", "least_change_taken_as_resolved": "26%"}, "refractive index": {"bar": "missed, with an error in a change of 4.1% among films, against a bar of 3.5% and 19% for predicting no change", "least_change_taken_as_resolved": "7%"}, "dielectric constant κ": {"bar": "missed, with an error in a change of 37% (45% among films), against a bar of 15% and 90% for predicting no change", "least_change_taken_as_resolved": "57%"}, "Tauc gap": {"bar": "missed, with an error in a change of 23%, against a bar of 9% and 39% for predicting no change", "least_change_taken_as_resolved": "26%"}, "mean bond length": {"bar": "missed, with an error in a change of 2.7% among films, against a bar of 2% and 22% for predicting no change", "least_change_taken_as_resolved": "4%"}, "mean coordination number": {"bar": "missed, with an error in a change of 13% (15% among films), against a bar of 10% and 69% for predicting no change", "least_change_taken_as_resolved": "17%"}}}, "density_g_per_cm3": {"mean": 5.307, "standard_error": 0.028, "cells": 6}, "youngs_modulus_gpa": {"mean": 116.659, "standard_error": 3.401, "cells": 6}, "refractive_index": {"mean": 2.032, "standard_error": 0.007, "cells": 4}, "static_dielectric_constant": {"mean": 19.688, "standard_error": 0.611, "cells": 4}, "tauc_gap_ev": {"mean": 5.251, "standard_error": 0.04, "cells": 4}, "mean_coordination": {"mean": 6.252, "standard_error": 0.033, "cells": 6}, "mean_bond_length_angstrom": {"mean": 2.278, "standard_error": 0.004, "cells": 6}, "formation_energy_ev_per_atom": {"mean": -3.772, "standard_error": 0.004, "cells": 6}, "reuss_lower_bound_on_youngs_modulus_gpa": 111.08, "neighbours": {"La": {"O": {"number": 6.8, "median_distance_angstrom": 2.474}}, "O": {"La": {"number": 0.63, "median_distance_angstrom": 2.474}, "Y": {"number": 2.389, "median_distance_angstrom": 2.285}, "Zr": {"number": 0.852, "median_distance_angstrom": 2.112}}, "Y": {"O": {"number": 6.228, "median_distance_angstrom": 2.285}}, "Zr": {"O": {"number": 5.963, "median_distance_angstrom": 2.112}}}, "spectrum": {"note": "Near and below the gap it includes the defect states that so fast a quench leaves.", "photon_energy_ev": [4.3, 4.8, 5.3, 5.8, 6.3, 6.8, 7.3, 7.8, 8.3], "epsilon_2": [0.0, 0.003, 0.064, 0.429, 1.486, 2.899, 4.041, 4.544, 4.774]}, "notes_on_the_results": {"remarks": ["2 of the 6 melts showed Bragg peaks at first, and ended amorphous only when cooled again, faster.", "HSE06's highest filled and lowest empty levels at Γ, which may be a defect's, lie 5.12, 4.65, 4.85, 4.94 eV apart in the cells. It puts the six levels on each side of the gap 1.10 eV further apart, on average, than r²SCAN does.", "Tauc's line is fitted to the cells' mean r²SCAN spectrum of independent electrons, raised by that much, where α is 30,000 to 200,000 cm⁻¹. α first reaches 10,000 cm⁻¹ at 5.40 eV and 100,000 cm⁻¹ at 6.05 eV.", "The cells' own indices are 2.025, 2.044, 2.015, 2.043, and those cells' mean density is 5.328 g/cm³."]}, "run_times": ["melt and quench on the learned potential PET-MAD-S 1.6 (with VASP's single points, to correct its pressure), 6 runs (102 atoms): 6,349 to 12,655 s each on 4 vCPUs (AMD EPYC).", "r²SCAN+rVV10 relaxation in VASP, 6 runs (102 atoms): 494 to 1,009 s each on 16 vCPUs (AMD EPYC, Intel Xeon).", "r²SCAN response to a field in VASP, 4 runs (102 atoms): 2,743 to 8,604 s each on 16 vCPUs (AMD EPYC).", "r²SCAN+rVV10 force constants in VASP, 4 runs (102 atoms): 638 to 1,366 s each on 16 vCPUs (AMD EPYC).", "r²SCAN+rVV10 elastic constants in VASP, 6 runs (102 atoms): 1,047 to 1,679 s each on 16 vCPUs (AMD EPYC, Intel Xeon).", "HSE06 levels in VASP, 4 runs (102 atoms): 499 to 644 s each on 16 vCPUs (AMD EPYC, Intel Xeon).", "r²SCAN optical spectrum in VASP, 4 runs (102 atoms): 863 to 1,651 s each on 16 vCPUs (AMD EPYC)."]}